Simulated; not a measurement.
{"formula": "NpIr3B2", "space_group": "P6/mmm", "property": "Bader charges", "method": {"name": "r²SCAN, with Bader's analysis of the density", "program": "our DFT code", "known_error": "In our tests on over 100 crystals, our DFT code's and VASP's mean charges of an element differed by 0.01 e in the median, and by about 0.3 e at most, in perchlorates, where our DFT code's match a calculation with all the electrons."}, "notes": ["A Bader charge is not an oxidation state: in a salt it's usually smaller, and in an alloy it also counts how the atoms share the space.", "Our own script averages the atoms' charges, and gives any maximum of the density on a bond between two like atoms of a non-metal or metalloid to those atoms.", "Electrons between the atoms, as in an electride, count as an atom's unless the density has a maximum there.", "The values leave out spin–orbit coupling.", "The remaining notes are on the crystal's structure and ground state.", "A partly filled 5f shell has several states in r²SCAN, and a calculation can end in one that is up to 0.1 eV per atom above the lowest, with another gap and another ranking of the magnetic orders. In our tests, r²SCAN's volumes for metals with moments on uranium, plutonium or americium ran from 6% too small to 15% too large.", "The ground state's moments on neptunium are the spins alone, without the orbital moments that spin–orbit coupling brings. The real moments on neptunium, and their order, may be quite different, and in many such metals they vanish.", "DFT can miss strong correlation in the 5f bands of neptunium, so the real states at the Fermi level may be quite different.", "r²SCAN can give a metal moments that are too large, or that the real one lacks, and can choose the wrong order."], "caution": "The crystal's structure or ground state is in some doubt; see the notes after the results.", "structure": {"cell": {"a": 5.549, "c": 3.043}, "sites": [["Np", "1a", 0, 0, 0], ["Ir", "3g", 0.5, 0, 0.5], ["B", "2c", "1/3", "2/3", 0]], "relaxed_in": "r²SCAN", "starting_structure": "a calculated one, made by putting other elements into a structure from the Materials Project or the Crystallography Open Database and relaxing it with the learned potential PET-OMat"}, "values": {"mean_charges_e": {"Np": 1.47, "Ir": -0.52, "B": 0.05}, "mean_basin_volumes_Å3": {"Np": 18.1, "Ir": 16.5, "B": 6.8}}, "ground_state": {"method": "r²SCAN", "program": "our DFT code", "energy_above_hull_meV_per_atom": 0, "magnetic_order": "ferromagnetic", "kind_of_order_is_decided_in_this_method": false}, "notes_on_the_results": {"notes": ["The remaining notes are on the crystal's structure and ground state.", "The magnetic order is undecided, since an order that lay near or below parallel spins in rougher runs has no final run on this structure.", "A distortion to a lower symmetry shifts atoms by up to 0.02 Å, which is averaged out in the structure that is given."]}, "run_times": {"this_property": ["Our DFT code, r²SCAN single point with Bader charges (24 atoms, 720 k-points, spin-polarised): 4.5 min on 16 vCPUs (AMD EPYC)."]}}